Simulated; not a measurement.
{"formula": "HfO2", "space_group": "P2_1/c", "property": "core-level binding energy in X-ray photoemission", "of": {"line": "Hf 4f7/2"}, "method": {"name": "HSE06 without the valence electrons' spin–orbit coupling, with a core electron taken out of one atom in a supercell of 48 atoms, and the valence electrons relaxed (ΔSCF)", "program": "dft", "known_error": "In our tests without moments, this calculation in HSE06 put 15 measured lines of elements past Ti too low by 0.4 to 2.8 eV, so only differences between one element's crystals should be set against measurements."}, "notes": ["The hole leaves the supercell charged. The DFT code adds 0.56 eV for its periodic images, with the electrons' permittivity of 4.3 to 4.7 that it gives in r²SCAN.", "Counted from the valence band's top, an energy tells as much of that top as of the atom's charge, and a spectrum that is counted from the Fermi level would lie higher.", "The energies are the calculation's own, with no measured line to set their scale. In the supercell, the DFT code's search for a lower state of the electrons was off. Satellites, vibrations and surfaces are left out.", "The remaining notes are on the crystal's structure and ground state.", "The gap in r²SCAN is typically 20 to 30% too narrow, by our tests."], "values": {"binding_energy_from_the_valence_band_top_eV": 13.65, "counted_from": "the valence band's top"}, "structure": {"cell": {"a": 5.115, "b": 5.181, "c": 5.296, "beta": 99.48}, "sites": [["Hf", "4e", 0.2238, 0.0419, 0.2918], ["O", "4e", 0.0519, 0.7424, 0.5216], ["O", "4e", 0.4302, 0.1667, 0.6556]], "relaxed_in": "r²SCAN", "starting_structure": "a measured one from the Crystallography Open Database"}, "ground_state": {"method": "r²SCAN", "program": "dft", "energy_above_hull_meV_per_atom": 0, "magnetic_order": "none"}, "notes_on_the_results": {"notes": ["The same calculation in plain r²SCAN gives 14.92 eV. Part of that difference is the core's own, and alike in all of the element's crystals."]}, "run_times": {"this_property": ["HSE06 single point (12 atoms, 32 k-points): 13 s on 16 vCPUs (AMD EPYC).", "r²SCAN DFPT permittivity and Born charges with their ground state (12 atoms, 72 k-points, further k-points of its own for the field's response): 16 s on 4 vCPUs (AMD EPYC 9R45).", "pydefect, image-charge correction: 2 s on 4 vCPUs (AMD EPYC).", "HSE06 ΔSCF core-level binding energy from a ground state and a spin-polarised core-hole run (48 atoms, 2×2×2 k-mesh): 27 min on 16 vCPUs (AMD EPYC).", "r²SCAN single point (12 atoms, 32 k-points): 5 s on 4 vCPUs (AMD EPYC).", "r²SCAN ΔSCF core-level binding energy from a ground state and a spin-polarised core-hole run (48 atoms, 2×2×2 k-mesh): 52 s on 16 vCPUs (AMD EPYC).", "Together these used 7.6 vCPU-hours."]}}